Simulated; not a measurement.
{"formula": "Rb2Cd2PdBr8", "space_group": "C2/m", "property": "Bader charges", "method": {"name": "r²SCAN+rVV10, with Bader's analysis of the density", "program": "our DFT code", "known_error": "In our tests on over 100 crystals, our DFT code's and VASP's mean charges of an element differed by 0.01 e in the median, and by about 0.3 e at most, in perchlorates, where our DFT code's match a calculation with all the electrons."}, "notes": ["Sites are numbered by element in the order of the structure's list, and are given only where an element's atoms differ by 0.05 e or more.", "A Bader charge is not an oxidation state: in a salt it's usually smaller, and in an alloy it also counts how the atoms share the space.", "Our own script averages the atoms' charges, and gives any maximum of the density on a bond between two like atoms of a non-metal or metalloid to those atoms.", "The remaining notes are on the crystal's structure and ground state.", "In our tests on compounds of Rh, Ir, Pd, Pt or Au with oxygen or a halogen, the gap in r²SCAN+rVV10 was typically 30 to 50% narrower than HSE06's, which may itself be too wide."], "values": {"mean_charges_e": {"Rb": 0.85, "Cd": 1.08, "Pd": 0.44, "Br": -0.54}, "charges_of_unlike_sites_e": {"Br1": -0.57, "Br2": -0.61, "Br3": -0.48}, "mean_basin_volumes_Å3": {"Rb": 27.4, "Cd": 18.7, "Pd": 19.8, "Br": 34.8}}, "structure": {"cell": {"a": 12.174, "b": 7.009, "c": 9.574, "beta": 107}, "sites": [["Rb", "4i", 0.3905, 0, 0.1747], ["Cd", "4i", 0.1293, 0, 0.4064], ["Pd", "2a", 0, 0, 0], ["Br", "4i", 0.0957, 0, 0.6878], ["Br", "4i", 0.3496, 0, 0.5071], ["Br", "8j", 0.1279, 0.2402, 0.1485]], "relaxed_in": "r²SCAN+rVV10", "starting_structure": "a calculated one from the Open Quantum Materials Database"}, "ground_state": {"method": "r²SCAN+rVV10", "program": "our DFT code", "energy_above_hull_meV_per_atom": 36, "magnetic_order": "none"}, "run_times": {"this_property": ["Our DFT code, r²SCAN+rVV10 single point with Bader charges (13 atoms, 108 k-points): 17 s on 16 vCPUs (Intel Xeon)."]}}